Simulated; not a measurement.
{"subject": "A step of wet etching: the Si–N bond of Si(NHSiH₃)(NH₂)₂–NHSiH₃, attacked in water by water, helped by NH₃, with 3 further water molecules", "context": "The cluster is a free molecule that stands for one site of silicon nitride, with no lattice to hold it. The etchant is met in ammonia and the SC-1 clean. Clusters and etchants are crossed systematically, so this needn't be a workable etch, and one step's rate isn't a film's etch rate.", "cluster_smiles": "N[Si:1](N)(N[SiH3])[NH:2][SiH3]", "etchant_smiles": "[OH2:3].N", "numbered_atoms": "1 is the centre, 2 leaves it, and 3 or an atom like it attacks. Protons on N, O, S and halogens are free to move, so the names are of the starting forms.", "total_charge": 0, "method": {"search": "A learned potential (OrbMol-v2), with a correction for the solvent that we fitted to DFT, searched at random for the complexes, intermediates and saddles, with protons passing directly or by way of the other molecules. It kept only paths on which the named etchant breaks the named bond, though a water may bind the centre too, and which leave the cluster's other bonds whole. So an attack by another of the molecules, on another bond or on a capping group may be faster. Most of that search ran on a quicker network that we taught to copy the potential, which then refined the lowest. All structures are closed shells, so no path by way of radicals, or of the solid's own electrons and holes, was searched.", "structures_and_vibrations": "B3LYP-D4 in PySCF, in a C-PCM continuum of water with SMD's radii (but at least 2 Å for metals), then converged the lowest candidates, followed each saddle downhill to both its ends by relaxations in short steps, and gave the vibrations, by differences of its forces. Its basis is def2-SVP on H to F, and def2-TZVP on heavier atoms without the main groups' f functions, with diffuse functions on N, chalcogens and halogens. Every structure, vibration and energy here is from DFT or beyond. ", "energies": "Final energies are single points by PySCF, in the def2-TZVPD basis with density fitting, in SMD's continuum of water at 25 °C, with SMD18's radii for Br and I and at least 2 Å for each metal. Elements past Kr have def2's scalar-relativistic core potentials, and there is no other relativity, no spin–orbit coupling and no counterpoise correction. The second continuum is C-PCM, with 1.2 times the van der Waals radii (1.32 Å for H, and at least 2.4 Å for metals) and no surface tensions. The values in a vacuum are on the same structures. There most ions with two or more negative charges don't bind their last electrons, which only the basis holds in. CCSD(T) is a composite estimate of its basis limit in a vacuum, with ωB97M-V's solvation energy added: Hartree–Fock in quadruple zeta, MP2's correlation extrapolated from triple and quadruple zeta (both by PySCF), and Psi4's DLPNO-CCSD(T) less its local MP2 in triple zeta, with its normal cut-offs, but for a tight one on pairs and looser ones on triples. The bases are jun-cc-pV(n+d)Z for H, B to F and Al to Cl, cc-pwCVnZ for the d block, and aug-cc-pwCVnZ less its highest diffuse shell for the heavier p block, with core potentials from Cu on. The d block's outer cores and the heavier p block's d shells are correlated, and other cores are frozen. On 14 small reactions of ours, the local approximation was 0.014 eV (0.6% of their mean size) from canonical CCSD(T) on average, and at most 0.04 eV (3%), and bound every complex a little too weakly.", "charges_and_bond_orders": "Charges, Wiberg's bond orders (both in intrinsic atomic orbitals) and frontier levels are ωB97M-V's in SMD. Atoms are numbered by their lines in that point's own structure, and angles are in degrees.", "free_energies": "A free energy adds to each method's energy the zero-point and thermal terms of a rigid rotor and harmonic oscillator, with Grimme's free-rotor entropy for soft modes, at 1 mol/L. Each state is the lowest arrangement that was found for it, with no symmetry number or entropy of conformers, so values are for one bond. Changes of conformer and of hydrogen bonds, the moves of protons away from an intermediate's centre or within the reactants' and products' complexes, and a metal's uptake of water are all taken to be fast.", "barriers_and_rates": "The barrier is the largest rise in free energy along the path, from the separate reactants, their complex, or any intermediate that is reached before that rise's top. B3LYP-D4, with estimated thermal terms, judges which minima off the path are so reached. But where such a minimum seemed deep enough to raise the barrier, and its way in lay within about 30 kJ/mol of that top, ωB97M-V at 25 °C settles it for all methods. Every method's barrier is along the path that is lowest by ωB97M-V, which needn't be its own lowest. Rates are Eyring's, with no tunnelling or recrossing. The continuum is that of pure water at 25 °C at every temperature, which is a rough stand-in for a hot or concentrated bath, and its own entropy is counted in the energy. Bringing molecules together costs a gas's entropy here, so a barrier from the separate reactants probably grows too fast with temperature, by roughly 15 kJ/mol in 100 K, and these rates give no reliable activation energy."}, "known_errors": "These calculations missed their check against measurements, in every method. On 31 measured rates of molecules in water, ωB97M-V's barriers are 13 kJ/mol (17%) off on average, which is over a hundredfold in rate. It orders 49 of 53 clearly different pairs of molecules' rates rightly, but its differences are about as far off as the measured ones are large. Against 19 etch rates of Si, Ge and their compounds, each taken as one site's barrier, it's 27 kJ/mol (30%) off, and orders only 16 of 21 clear pairs rightly, so it doesn't predict selectivities. Its 22 activation energies are 30 kJ/mol (51%) too low on average. No molecule tested an oxidation, fluoride's attack on Si, or any bond of Si or Ge but Si–O, and nothing tested HfO₂, ZrO₂, a low-k film or any III–V compound but AlN. For Si–N bonds, ωB97M-V's barriers are 38 kJ/mol (40%) too low on average against six etch rates of silicon nitride, and they wrongly make it faster than silica in dilute HF. Water's own path also runs in such a bath, so a barrier above water's doesn't mean that this etchant slows the step. In our own tests, three new searches in place of the one, with an earlier and less thorough way of following them up, moved 102 barriers by 4 kJ/mol (6%) on average, 13 of them by over 10, and by at most 26. Converging and vibrating the structures again in a triple-zeta basis on every atom moved 21 smaller cases' barriers by 1.2 kJ/mol (1.4%) on average, and by at most 4. The forces leave out the grid's response. Adding it, on a finer grid, moved 34 structures' free energies by 0.3 kJ/mol on average (0.4% of a typical barrier), and by at most 3.", "separate_reactants": {"about": "The zero of every level is the cluster alone at 1 mol/L, and the etchant together with its waters at 1 mol/L, each in the continuum.", "cluster": {"centre": "Si2", "centre's_charge": 1.74, "centre's_neighbours": [{"atoms": "Si2–N6", "group": "NH(Si), which leaves", "length_ang": 1.727, "bond_order": 0.76, "charge": -1.2, "hydrogen_bonds_accepted": 0}, {"atoms": "Si2–N1", "group": "NH₂", "length_ang": 1.717, "bond_order": 0.82, "charge": -1.05, "hydrogen_bonds_accepted": 0, "angle_from_the_leaving_atom": 105}, {"atoms": "Si2–N3", "group": "NH₂", "length_ang": 1.723, "bond_order": 0.78, "charge": -1.05, "hydrogen_bonds_accepted": 0, "angle_from_the_leaving_atom": 103}, {"atoms": "Si2–N4", "group": "NH(Si)", "length_ang": 1.727, "bond_order": 0.76, "charge": -1.2, "hydrogen_bonds_accepted": 0, "angle_from_the_leaving_atom": 118}], "highest_filled_eV": -9.36, "lowest_empty_eV": 0.837}, "etchant_with_its_waters": {"molecules": "NH₃ + 4 H₂O", "highest_filled_eV": -10.638, "imaginary_modes_counted_as_real_per_cm": ["34i"]}}, "mechanism": "associative: the centre takes a new group, and the bond breaks afterwards", "lowest_path_found": [{"point": "the reactants' complex", "molecules": "Si₃H₁₂N₄ + NH₃ + 4 H₂O", "free_energy_at_25_C_kJ_per_mol": {"ωB97M-V": 24.2, "PBE0-D3(BJ)": 16.8, "r²SCAN-D4": 17.7, "LC-ωPBE-D3(BJ)": 22.8, "ωB97M-V in C-PCM": 31.0}, "energy_without_thermal_terms_by_ωB97M-V_kJ_per_mol": -38.0, "centre": "Si2", "centre's_charge": 1.74, "centre's_neighbours": [{"atoms": "Si2–N6", "group": "NH(Si), which leaves", "length_ang": 1.725, "bond_order": 0.77, "charge": -1.18, "hydrogen_bonds_accepted": 0}, {"atoms": "Si2–N1", "group": "NH₂", "length_ang": 1.732, "bond_order": 0.77, "charge": -1.01, "hydrogen_bonds_accepted": 1, "angle_from_the_leaving_atom": 105}, {"atoms": "Si2–N3", "group": "NH₂", "length_ang": 1.729, "bond_order": 0.78, "charge": -1.01, "hydrogen_bonds_accepted": 1, "angle_from_the_leaving_atom": 120}, {"atoms": "Si2–N4", "group": "NH(Si)", "length_ang": 1.722, "bond_order": 0.78, "charge": -1.19, "hydrogen_bonds_accepted": 0, "angle_from_the_leaving_atom": 105}]}, {"point": "saddle 1", "what": "Between the two ends of its descents, Si2–O8 forms and H28 moves from O8 to N9.", "unstable_mode_per_cm": "812i", "that_mode_mostly_changes": ["N9–H28", "O8–H28"], "free_energy_at_25_C_kJ_per_mol": {"ωB97M-V": 69.7, "PBE0-D3(BJ)": 59.6, "r²SCAN-D4": 54.7, "LC-ωPBE-D3(BJ)": 63.8, "ωB97M-V in C-PCM": 80.6}, "energy_without_thermal_terms_by_ωB97M-V_kJ_per_mol": 2.6, "centre": "Si2", "centre's_charge": 1.69, "centre's_neighbours": [{"atoms": "Si2–N6", "group": "NH(Si), which leaves", "length_ang": 1.744, "bond_order": 0.75, "charge": -1.17, "hydrogen_bonds_accepted": 0}, {"atoms": "Si2–N1", "group": "NH₂", "length_ang": 1.767, "bond_order": 0.72, "charge": -0.99, "hydrogen_bonds_accepted": 1, "angle_from_the_leaving_atom": 119}, {"atoms": "Si2–N3", "group": "NH₂", "length_ang": 1.755, "bond_order": 0.75, "charge": -0.99, "hydrogen_bonds_accepted": 1, "angle_from_the_leaving_atom": 120}, {"atoms": "Si2–N4", "group": "NH(Si)", "length_ang": 1.799, "bond_order": 0.64, "charge": -1.18, "hydrogen_bonds_accepted": 0, "angle_from_the_leaving_atom": 96}, {"atoms": "Si2–O8", "group": "OH₂", "length_ang": 2.122, "bond_order": 0.29, "charge": -0.77, "hydrogen_bonds_accepted": 1, "angle_from_the_leaving_atom": 85}], "other_changing_bonds": [{"atoms": "O8–H28", "length_ang": 1.201, "bond_order": 0.44}, {"atoms": "N9–H28", "length_ang": 1.306, "bond_order": 0.43}]}, {"point": "intermediate 1", "what": "an adduct", "molecules": "Si₃H₁₃N₄O⁻ + NH₄⁺ + 3 H₂O", "free_energy_at_25_C_kJ_per_mol": {"ωB97M-V": 68.5, "PBE0-D3(BJ)": 58.5, "r²SCAN-D4": 54.4, "LC-ωPBE-D3(BJ)": 63.3, "ωB97M-V in C-PCM": 77.1}, "energy_without_thermal_terms_by_ωB97M-V_kJ_per_mol": -14.3, "centre": "Si2", "centre's_charge": 1.69, "centre's_neighbours": [{"atoms": "Si2–N6", "group": "NH(Si), which leaves", "length_ang": 1.76, "bond_order": 0.73, "charge": -1.17, "hydrogen_bonds_accepted": 0}, {"atoms": "Si2–N1", "group": "NH₂", "length_ang": 1.784, "bond_order": 0.7, "charge": -0.98, "hydrogen_bonds_accepted": 1, "angle_from_the_leaving_atom": 119}, {"atoms": "Si2–N3", "group": "NH₂", "length_ang": 1.774, "bond_order": 0.72, "charge": -0.99, "hydrogen_bonds_accepted": 1, "angle_from_the_leaving_atom": 122}, {"atoms": "Si2–N4", "group": "NH(Si)", "length_ang": 1.851, "bond_order": 0.58, "charge": -1.17, "hydrogen_bonds_accepted": 0, "angle_from_the_leaving_atom": 91}, {"atoms": "Si2–O8", "group": "OH", "length_ang": 1.882, "bond_order": 0.45, "charge": -0.85, "hydrogen_bonds_accepted": 2, "angle_from_the_leaving_atom": 90}]}, {"point": "saddle 2", "what": "Between the two ends of its descents, H25 moves from N9 to O12 and H34 moves from O12 to N1.", "unstable_mode_per_cm": "801i", "that_mode_mostly_changes": ["N1–H34", "O12–H34"], "free_energy_at_25_C_kJ_per_mol": {"ωB97M-V": 64.1, "PBE0-D3(BJ)": 51.4, "r²SCAN-D4": 43.7, "LC-ωPBE-D3(BJ)": 54.4, "ωB97M-V in C-PCM": 74.4}, "energy_without_thermal_terms_by_ωB97M-V_kJ_per_mol": -6.2, "note": "By ωB97M-V, with the thermal terms, it lies under a neighbouring minimum, and so is no barrier from that side.", "centre": "Si2", "centre's_charge": 1.69, "centre's_neighbours": [{"atoms": "Si2–N6", "group": "NH(Si), which leaves", "length_ang": 1.782, "bond_order": 0.68, "charge": -1.15, "hydrogen_bonds_accepted": 1}, {"atoms": "Si2–N1", "group": "NH₂", "length_ang": 1.9, "bond_order": 0.54, "charge": -0.91, "hydrogen_bonds_accepted": 1, "angle_from_the_leaving_atom": 91}, {"atoms": "Si2–N3", "group": "NH₂", "length_ang": 1.779, "bond_order": 0.71, "charge": -0.99, "hydrogen_bonds_accepted": 1, "angle_from_the_leaving_atom": 121}, {"atoms": "Si2–N4", "group": "NH(Si)", "length_ang": 1.758, "bond_order": 0.72, "charge": -1.17, "hydrogen_bonds_accepted": 0, "angle_from_the_leaving_atom": 120}, {"atoms": "Si2–O8", "group": "OH", "length_ang": 1.804, "bond_order": 0.5, "charge": -0.92, "hydrogen_bonds_accepted": 0, "angle_from_the_leaving_atom": 87}], "other_changing_bonds": [{"atoms": "N1–H34", "length_ang": 1.364, "bond_order": 0.39}, {"atoms": "N9–H25", "length_ang": 1.078, "bond_order": 0.7}, {"atoms": "O12–H34", "length_ang": 1.164, "bond_order": 0.48}], "other_imaginary_modes_counted_as_real_per_cm": ["6i"]}, {"point": "intermediate 2", "what": "an adduct", "molecules": "Si₃H₁₄N₄O + NH₃ + 3 H₂O", "free_energy_at_25_C_kJ_per_mol": {"ωB97M-V": 3.1, "PBE0-D3(BJ)": 2.3, "r²SCAN-D4": -3.4, "LC-ωPBE-D3(BJ)": 2.5, "ωB97M-V in C-PCM": 9.6}, "energy_without_thermal_terms_by_ωB97M-V_kJ_per_mol": -75.2, "centre": "Si2", "centre's_charge": 1.72, "centre's_neighbours": [{"atoms": "Si2–N6", "group": "NH(Si), which leaves", "length_ang": 1.747, "bond_order": 0.73, "charge": -1.18, "hydrogen_bonds_accepted": 0}, {"atoms": "Si2–N1", "group": "NH₂", "length_ang": 1.763, "bond_order": 0.72, "charge": -1.0, "hydrogen_bonds_accepted": 1, "angle_from_the_leaving_atom": 118}, {"atoms": "Si2–N3", "group": "NH₃", "length_ang": 2.118, "bond_order": 0.35, "charge": -0.77, "hydrogen_bonds_accepted": 0, "angle_from_the_leaving_atom": 86}, {"atoms": "Si2–N4", "group": "NH(Si)", "length_ang": 1.746, "bond_order": 0.73, "charge": -1.18, "hydrogen_bonds_accepted": 0, "angle_from_the_leaving_atom": 119}, {"atoms": "Si2–O10", "group": "OH", "length_ang": 1.727, "bond_order": 0.59, "charge": -0.93, "hydrogen_bonds_accepted": 0, "angle_from_the_leaving_atom": 94}]}, {"point": "saddle 3", "what": "Between the two ends of its descents, H21 moves from O11 to N6 and H32 moves from O8 to O11.", "unstable_mode_per_cm": "900i", "that_mode_mostly_changes": ["O11–H21", "N6–H21"], "free_energy_at_25_C_kJ_per_mol": {"ωB97M-V": 53.7, "PBE0-D3(BJ)": 43.3, "r²SCAN-D4": 37.4, "LC-ωPBE-D3(BJ)": 43.0, "ωB97M-V in C-PCM": 65.9}, "energy_without_thermal_terms_by_ωB97M-V_kJ_per_mol": -10.2, "centre": "Si2", "centre's_charge": 1.72, "centre's_neighbours": [{"atoms": "Si2–N6", "group": "NH₂(Si), which leaves", "length_ang": 1.927, "bond_order": 0.5, "charge": -1.03, "hydrogen_bonds_accepted": 0}, {"atoms": "Si2–N1", "group": "NH₂", "length_ang": 1.718, "bond_order": 0.84, "charge": -1.01, "hydrogen_bonds_accepted": 0, "angle_from_the_leaving_atom": 92}, {"atoms": "Si2–N3", "group": "NH₃", "length_ang": 2.041, "bond_order": 0.39, "charge": -0.76, "hydrogen_bonds_accepted": 0, "angle_from_the_leaving_atom": 175}, {"atoms": "Si2–N4", "group": "NH(Si)", "length_ang": 1.751, "bond_order": 0.68, "charge": -1.2, "hydrogen_bonds_accepted": 0, "angle_from_the_leaving_atom": 94}, {"atoms": "Si2–O8", "group": "OH", "length_ang": 1.673, "bond_order": 0.71, "charge": -0.9, "hydrogen_bonds_accepted": 1, "angle_from_the_leaving_atom": 93}], "other_changing_bonds": [{"atoms": "N6–H21", "length_ang": 1.224, "bond_order": 0.5}, {"atoms": "O11–H21", "length_ang": 1.298, "bond_order": 0.36}]}, {"point": "intermediate 3", "what": "an adduct", "molecules": "Si₃H₁₄N₄O + NH₃ + 3 H₂O", "free_energy_at_25_C_kJ_per_mol": {"ωB97M-V": 36.2, "PBE0-D3(BJ)": 29.7, "r²SCAN-D4": 25.1, "LC-ωPBE-D3(BJ)": 29.6, "ωB97M-V in C-PCM": 49.1}, "energy_without_thermal_terms_by_ωB97M-V_kJ_per_mol": -35.9, "centre": "Si2", "centre's_charge": 1.71, "centre's_neighbours": [{"atoms": "Si2–N6", "group": "NH₂(Si), which leaves", "length_ang": 2.036, "bond_order": 0.39, "charge": -0.95, "hydrogen_bonds_accepted": 0}, {"atoms": "Si2–N1", "group": "NH₂", "length_ang": 1.746, "bond_order": 0.77, "charge": -1.0, "hydrogen_bonds_accepted": 1, "angle_from_the_leaving_atom": 89}, {"atoms": "Si2–N3", "group": "NH₃", "length_ang": 2.051, "bond_order": 0.38, "charge": -0.76, "hydrogen_bonds_accepted": 0, "angle_from_the_leaving_atom": 175}, {"atoms": "Si2–N4", "group": "NH(Si)", "length_ang": 1.755, "bond_order": 0.68, "charge": -1.2, "hydrogen_bonds_accepted": 0, "angle_from_the_leaving_atom": 91}, {"atoms": "Si2–O8", "group": "O", "length_ang": 1.604, "bond_order": 0.92, "charge": -1.07, "hydrogen_bonds_accepted": 2, "angle_from_the_leaving_atom": 92}]}, {"point": "saddle 4", "what": "Between the two ends of its descents, Si2–N6 breaks.", "unstable_mode_per_cm": "119i", "that_mode_mostly_changes": ["Si2–N6"], "free_energy_at_25_C_kJ_per_mol": {"ωB97M-V": 35.0, "PBE0-D3(BJ)": 33.3, "r²SCAN-D4": 27.0, "LC-ωPBE-D3(BJ)": 31.0, "ωB97M-V in C-PCM": 50.6}, "energy_without_thermal_terms_by_ωB97M-V_kJ_per_mol": -31.6, "note": "By ωB97M-V, with the thermal terms, it lies under a neighbouring minimum, and so is no barrier from that side.", "centre": "Si2", "centre's_charge": 1.73, "centre's_neighbours": [{"atoms": "Si2–N6", "group": "NH₂(Si), which leaves", "length_ang": 2.367, "bond_order": 0.22, "charge": -0.96, "hydrogen_bonds_accepted": 0}, {"atoms": "Si2–N1", "group": "NH₂", "length_ang": 1.719, "bond_order": 0.82, "charge": -1.02, "hydrogen_bonds_accepted": 1, "angle_from_the_leaving_atom": 83}, {"atoms": "Si2–N3", "group": "NH₃", "length_ang": 1.962, "bond_order": 0.43, "charge": -0.76, "hydrogen_bonds_accepted": 0, "angle_from_the_leaving_atom": 174}, {"atoms": "Si2–N4", "group": "NH(Si)", "length_ang": 1.734, "bond_order": 0.71, "charge": -1.2, "hydrogen_bonds_accepted": 0, "angle_from_the_leaving_atom": 88}, {"atoms": "Si2–O8", "group": "O", "length_ang": 1.591, "bond_order": 0.95, "charge": -1.06, "hydrogen_bonds_accepted": 2, "angle_from_the_leaving_atom": 88}]}, {"point": "the products' complex", "molecules": "Si₂H₁₁N₃O₂ + SiH₅N + NH₃ + 2 H₂O", "free_energy_at_25_C_kJ_per_mol": {"ωB97M-V": -24.5, "PBE0-D3(BJ)": -23.5, "r²SCAN-D4": -30.8, "LC-ωPBE-D3(BJ)": -26.5, "ωB97M-V in C-PCM": -12.0}, "energy_without_thermal_terms_by_ωB97M-V_kJ_per_mol": -104.0, "centre": "Si2", "centre's_charge": 1.76, "centre's_neighbours": [{"atoms": "Si2–N6", "group": "NH₂(Si), which leaves", "length_ang": 3.796, "bond_order": 0, "charge": -1.02, "hydrogen_bonds_accepted": 1}, {"atoms": "Si2–N1", "group": "NH₃", "length_ang": 2.031, "bond_order": 0.39, "charge": -0.77, "hydrogen_bonds_accepted": 0}, {"atoms": "Si2–N3", "group": "NH₂", "length_ang": 1.741, "bond_order": 0.76, "charge": -1.03, "hydrogen_bonds_accepted": 1}, {"atoms": "Si2–N4", "group": "NH(Si)", "length_ang": 1.747, "bond_order": 0.71, "charge": -1.18, "hydrogen_bonds_accepted": 0}, {"atoms": "Si2–O10", "group": "OH", "length_ang": 1.694, "bond_order": 0.68, "charge": -0.93, "hydrogen_bonds_accepted": 0}, {"atoms": "Si2–O11", "group": "OH", "length_ang": 1.751, "bond_order": 0.58, "charge": -0.94, "hydrogen_bonds_accepted": 0}]}], "barrier": {"at_25_C_kJ_per_mol": {"ωB97M-V": 69.7, "PBE0-D3(BJ)": 59.6, "r²SCAN-D4": 54.7, "LC-ωPBE-D3(BJ)": 63.8, "ωB97M-V in C-PCM": 80.6}, "range_over_the_methods_kJ_per_mol": 25.9, "that_range_as_percent_of_ωB97M-V's_barrier": 37, "by_ωB97M-V_it_runs": "from the separate reactants to saddle 1", "its_parts_by_ωB97M-V_kJ_per_mol": {"energy_in_a_vacuum": 3.9, "the_continuum": -1.3, "zero_point_energy": 7.8, "thermal_enthalpy": -4.6, "minus_T_times_entropy": 64.0}, "the_same_rise_by_the_structures'_B3LYP-D4_kJ_per_mol": 76.7}, "rates": [{"celsius": 25, "barrier_by_ωB97M-V_kJ_per_mol": 69.7, "log10_of_the_rate_per_second_with_1_mol_per_L_of_etchant": {"ωB97M-V": 0.6, "PBE0-D3(BJ)": 2.4, "r²SCAN-D4": 3.2, "LC-ωPBE-D3(BJ)": 1.6, "ωB97M-V in C-PCM": -1.3}, "log10_of_the_dilute_rate_constant_from_the_separate_reactants_by_ωB97M-V_L_per_mol_s": 0.6}, {"celsius": 80, "barrier_by_ωB97M-V_kJ_per_mol": 81.8, "log10_of_the_rate_per_second_with_1_mol_per_L_of_etchant": {"ωB97M-V": 0.8, "PBE0-D3(BJ)": 2.3, "r²SCAN-D4": 3.0, "LC-ωPBE-D3(BJ)": 1.6, "ωB97M-V in C-PCM": -0.8}}], "net_reaction": {"about": "That bond's reaction with the neutral reagent, between separate molecules in the continuum with no explicit water, each at 1 mol/L but for water, which is pure. Against eight measured equilibria, ωB97M-V's net reactions are 28 kJ/mol (109%) too favourable for the four in which HF replaces a borate's OH, and 6 (47%) off on average for the rest.", "smiles": "N[Si](N)(N[SiH3])N[SiH3] + O >> N[SiH3] + N[Si](N)(O)N[SiH3]", "free_energy_at_25_C_kJ_per_mol": {"ωB97M-V": -39.1, "PBE0-D3(BJ)": -34.8, "r²SCAN-D4": -41.5, "LC-ωPBE-D3(BJ)": -33.9, "CCSD(T)": -37.4, "ωB97M-V in C-PCM": -44.4}, "energy_without_thermal_terms_by_ωB97M-V_kJ_per_mol": -22.1}, "other_saddles_or_held_points": {"about": "These are the structures' own B3LYP-D4 energies, with no thermal terms, above the reactants' complex. None is on the paths above.", "list": [{"between": ["the products' complex", "an adduct"], "is_a_saddle": true, "energy_kJ_per_mol": 21.5, "changing_bonds_ang": ["Si–N 2.48"]}, {"between": ["intermediate 3", "an adduct"], "is_a_saddle": true, "energy_kJ_per_mol": 28.4, "changing_bonds_ang": ["O–H 1.18", "O–H 1.25"]}, {"between": ["intermediate 2", "an adduct"], "is_a_saddle": true, "energy_kJ_per_mol": 35.7, "changing_bonds_ang": ["N–H 1.24", "O–H 1.28"]}, {"between": ["intermediate 1", "an adduct"], "is_a_saddle": true, "energy_kJ_per_mol": 43.2, "changing_bonds_ang": ["N–H 1.36", "N–H 1.25"]}, {"between": ["the products' complex", "intermediate 2"], "is_a_saddle": true, "energy_kJ_per_mol": 45.6, "changing_bonds_ang": ["Si–N 1.95", "N–H 1.21", "O–H 1.32"]}, {"between": ["the reactants' complex", "intermediate 2"], "is_a_saddle": true, "energy_kJ_per_mol": 72.1, "changing_bonds_ang": ["Si–O 2.27", "N–H 1.08"]}]}, "starts_in_the_search": 9645, "series": ["Si(NH₂)–NHSiH₃, with NH₂ or NHSiH₃ on the centre, in which what changes is the number of NHSiH₃ groups on the centre", "Si(NHSiH₃)(NH₂)₂–NHSiH₃ with each etchant"], "structures_ang": {"the separate cluster": ["N -2.078 -1.458 -0.126", "Si -0.740 -0.382 -0.084", "N -0.831 1.268 -0.572", "N 0.408 -1.050 -1.188", "Si 1.712 -0.251 -1.990", "N -0.308 -0.267 1.584", "Si 0.581 0.983 2.375", "H -2.837 -1.350 0.543", "H -2.434 -1.792 -1.020", "H -0.946 1.498 -1.558", "H -1.343 1.936 0.000", "H 0.391 -2.064 -1.290", "H 2.580 0.507 -1.050", "H 2.537 -1.284 -2.667", "H 1.243 0.717 -3.017", "H -0.499 -1.092 2.153", "H 1.868 1.288 1.695", "H -0.177 2.261 2.452", "H 0.874 0.532 3.760"], "the reactants' complex": ["N 0.602 -0.773 0.810", "Si -0.823 -1.050 -0.136", "N -1.063 0.454 -0.955", "N -0.794 -2.241 -1.379", "Si -1.158 -3.925 -1.233", "N -1.994 -1.615 0.996", "Si -2.062 -1.526 2.723", "O 1.224 0.725 -2.685", "N 0.508 3.741 -1.388", "O 3.054 0.733 -0.548", "O 0.308 1.529 2.386", "O 2.079 2.916 0.725", "H 1.419 -0.424 0.302", "H 0.903 -1.540 1.411", "H -1.854 0.511 -1.597", "H -1.030 1.304 -0.392", "H -0.395 -1.953 -2.273", "H -0.749 -4.593 -2.494", "H -2.609 -4.173 -1.016", "H -0.437 -4.558 -0.097", "H -2.869 -1.932 0.572", "H -3.099 -2.478 3.193", "H -0.750 -1.895 3.309", "H -2.416 -0.175 3.238", "H 0.406 0.648 -2.135", "H 1.942 0.725 -2.015", "H 0.642 3.012 -2.095", "H -0.493 3.771 -1.180", "H 0.746 4.634 -1.824", "H 4.006 0.824 -0.695", "H 1.464 2.495 1.368", "H 0.631 1.339 3.280", "H 0.394 0.667 1.892", "H 1.489 3.263 -0.010", "H 2.778 1.557 -0.060"], "saddle 1": ["N -0.139 -1.222 0.842", "Si 0.506 -0.042 -0.303", "N -0.249 1.542 -0.358", "N 1.927 0.420 0.698", "Si 2.440 0.010 2.277", "N 1.430 -0.614 -1.667", "Si 3.110 -0.985 -1.613", "O -1.193 -0.534 -1.475", "N -3.362 -0.091 -0.301", "O -1.181 0.862 -3.830", "O -2.180 1.969 1.648", "O -1.479 -0.317 3.096", "H -0.851 -1.853 0.480", "H 0.577 -1.804 1.279", "H -0.805 1.772 -1.179", "H 0.385 2.315 -0.162", "H 2.434 1.224 0.324", "H 3.833 0.489 2.483", "H 1.615 0.587 3.382", "H 2.415 -1.465 2.483", "H 0.942 -0.871 -2.522", "H 3.492 -1.950 -0.547", "H 4.003 0.197 -1.473", "H 3.447 -1.623 -2.918", "H -3.194 0.646 0.399", "H -1.188 -1.466 -1.740", "H -3.710 -0.919 0.189", "H -2.244 -0.341 -0.928", "H -4.099 0.229 -0.934", "H -1.175 0.357 -2.978", "H -0.267 1.163 -3.938", "H -1.998 1.238 2.279", "H -1.475 1.842 0.954", "H -0.963 -0.622 2.289", "H -0.804 -0.142 3.769"], "intermediate 1": ["N -0.123 -1.284 0.813", "Si 0.432 -0.103 -0.403", "N -0.239 1.539 -0.383", "N 1.887 0.385 0.632", "Si 2.408 0.008 2.210", "N 1.490 -0.651 -1.698", "Si 3.172 -0.947 -1.514", "O -1.073 -0.531 -1.448", "N -3.416 0.043 -0.246", "O -1.310 0.836 -3.756", "O -2.200 1.856 1.565", "O -1.447 -0.362 3.048", "H -0.813 -1.956 0.479", "H 0.620 -1.822 1.260", "H -0.796 1.815 -1.191", "H 0.424 2.281 -0.172", "H 2.345 1.226 0.278", "H 3.791 0.520 2.426", "H 1.578 0.569 3.323", "H 2.425 -1.465 2.440", "H 1.072 -0.957 -2.574", "H 3.543 -1.892 -0.425", "H 4.029 0.261 -1.363", "H 3.617 -1.598 -2.787", "H -3.156 0.755 0.476", "H -1.076 -1.461 -1.716", "H -3.825 -0.778 0.211", "H -2.520 -0.230 -0.764", "H -4.101 0.437 -0.897", "H -1.198 0.328 -2.905", "H -0.411 1.097 -4.003", "H -1.976 1.162 2.228", "H -1.448 1.787 0.904", "H -0.938 -0.680 2.236", "H -0.767 -0.187 3.715"], "saddle 2": ["N -0.788 -1.007 -1.609", "Si 0.690 -0.549 -0.506", "N 1.672 -1.854 -1.211", "N -0.263 -0.890 0.932", "Si 0.273 -0.655 2.545", "N 0.732 1.098 -1.183", "Si 2.234 1.938 -1.395", "O 2.063 -0.038 0.547", "N -2.879 1.461 1.111", "O 1.030 -4.027 0.418", "O -0.369 2.714 0.886", "O -2.963 0.232 -1.262", "H -0.554 -0.926 -2.602", "H -1.047 -1.989 -1.481", "H 1.407 -2.194 -2.134", "H 2.686 -1.754 -1.181", "H -1.229 -1.187 0.819", "H -0.858 -1.073 3.430", "H 1.441 -1.484 2.947", "H 0.581 0.752 2.923", "H 0.049 1.294 -1.915", "H 2.680 2.682 -0.191", "H 2.005 2.957 -2.462", "H 3.361 1.086 -1.855", "H -2.956 0.968 0.155", "H 2.709 -0.726 0.752", "H -3.644 2.132 1.226", "H -1.961 1.961 1.143", "H -2.928 0.773 1.868", "H 0.365 -3.643 1.009", "H 1.286 -3.257 -0.171", "H 0.159 2.518 1.676", "H 0.013 2.125 0.180", "H -1.947 -0.311 -1.429", "H -3.051 0.873 -1.983"], "intermediate 2": ["N 0.599 -1.647 -0.378", "Si 0.967 0.060 -0.619", "N 2.433 -0.248 0.879", "N 2.275 0.555 -1.664", "Si 2.098 0.950 -3.330", "N 0.265 1.216 0.487", "Si -1.074 2.225 0.107", "O -1.165 -1.911 1.793", "N -0.381 -0.048 3.705", "O -0.215 0.345 -1.847", "O -3.417 -1.166 0.546", "O -2.414 -1.393 -2.001", "H -0.521 -1.802 1.038", "H 0.090 -2.094 -1.140", "H 3.150 -0.925 0.602", "H 2.020 -0.599 1.748", "H 3.222 0.627 -1.301", "H 1.564 -0.155 -4.170", "H 1.268 2.154 -3.604", "H 3.468 1.254 -3.840", "H 0.673 1.370 1.405", "H -2.347 1.504 -0.157", "H -0.850 3.149 -1.038", "H -1.313 3.080 1.307", "H -0.879 -1.245 2.484", "H 2.926 0.617 1.118", "H -2.598 -1.417 1.063", "H 0.624 0.132 3.642", "H -0.572 -0.304 4.677", "H -0.984 -0.259 -1.899", "H -0.847 0.847 3.540", "H -3.495 -0.206 0.662", "H 1.349 -2.273 -0.090", "H -3.088 -1.070 -2.618", "H -2.831 -1.320 -1.105"], "saddle 3": ["N -0.729 0.784 1.837", "Si -0.753 0.501 0.142", "N -2.627 -0.258 0.420", "N -1.369 1.696 -0.981", "Si -1.483 1.542 -2.693", "N 1.076 1.082 -0.032", "Si 1.353 2.772 -0.457", "O -0.447 -0.962 -0.609", "N 1.206 -1.863 2.545", "O 2.879 -2.468 0.367", "O 1.996 -0.696 -1.536", "O -1.045 -3.433 0.393", "H 0.000 1.330 2.285", "H -1.542 0.693 2.438", "H -2.649 -1.059 1.059", "H -3.007 -0.589 -0.470", "H -2.008 2.381 -0.573", "H -1.681 2.885 -3.296", "H -0.232 0.944 -3.218", "H -2.609 0.679 -3.151", "H 1.596 0.324 -0.840", "H 0.478 3.699 0.295", "H 2.764 3.086 -0.104", "H 1.190 2.968 -1.913", "H -0.199 -3.802 0.685", "H 1.730 -1.640 3.394", "H 0.568 -1.078 2.376", "H 0.621 -2.671 2.769", "H 1.606 0.845 0.814", "H 2.618 -1.867 -0.371", "H 2.276 -2.229 1.123", "H 0.452 -1.020 -1.049", "H -3.291 0.432 0.783", "H 2.076 -0.467 -2.473", "H -0.814 -2.539 0.042"], "intermediate 3": ["N -1.172 0.954 1.152", "Si -0.705 0.111 -0.304", "N -2.633 -0.587 -0.366", "N -0.921 0.931 -1.840", "Si -0.375 0.364 -3.370", "N 1.169 0.881 -0.103", "Si 1.433 2.540 -0.691", "O -0.142 -1.390 -0.361", "N 1.933 0.420 2.677", "O -1.035 -1.042 3.239", "O 2.274 -1.924 -1.137", "O -0.756 -3.160 1.423", "H -0.581 1.690 1.531", "H -2.147 1.222 1.274", "H -3.360 0.128 -0.465", "H -2.870 -1.143 0.461", "H -1.707 1.581 -1.882", "H -0.478 1.461 -4.367", "H 1.040 -0.071 -3.264", "H -1.144 -0.796 -3.909", "H 1.775 0.229 -0.618", "H 2.630 3.093 -0.006", "H 1.683 2.517 -2.146", "H 0.264 3.376 -0.351", "H 0.037 -3.701 1.550", "H 2.015 1.245 3.275", "H 1.165 -0.142 3.053", "H 2.791 -0.121 2.806", "H 1.472 0.761 0.899", "H -1.083 -0.332 2.551", "H -0.927 -1.861 2.705", "H 1.317 -1.740 -0.849", "H -2.723 -1.211 -1.171", "H 2.268 -1.799 -2.097", "H -0.507 -2.485 0.702"], "saddle 4": ["N -0.683 0.751 1.777", "Si -0.948 0.386 0.118", "N -2.762 -0.249 0.513", "N -1.431 1.667 -0.945", "Si -1.454 1.589 -2.665", "N 1.272 1.175 -0.107", "Si 1.419 2.920 -0.292", "O -0.483 -0.935 -0.638", "N 1.184 -1.828 2.529", "O 3.155 -1.932 0.550", "O 1.740 -1.415 -1.826", "O -1.056 -3.344 0.231", "H 0.082 1.329 2.107", "H -1.454 0.762 2.440", "H -2.773 -1.054 1.149", "H -3.207 -0.561 -0.355", "H -1.880 2.479 -0.522", "H -1.810 2.931 -3.192", "H -0.127 1.195 -3.204", "H -2.441 0.610 -3.202", "H 1.586 0.672 -0.941", "H 0.509 3.592 0.662", "H 2.806 3.373 -0.002", "H 1.086 3.282 -1.685", "H -0.210 -3.728 0.502", "H 1.553 -1.699 3.474", "H 0.537 -1.052 2.349", "H 0.621 -2.682 2.549", "H 1.817 0.788 0.668", "H 2.683 -1.786 -0.300", "H 2.443 -1.894 1.250", "H 0.835 -1.239 -1.388", "H -3.378 0.463 0.920", "H 1.597 -2.150 -2.439", "H -0.827 -2.416 -0.086"], "the products' complex": ["N 0.004 0.459 -2.144", "Si 1.488 -0.447 -1.093", "N 2.290 1.098 -1.055", "N 0.305 -0.828 0.134", "Si 0.403 -2.131 1.252", "N 0.754 2.423 1.280", "Si 0.507 1.538 2.751", "O -3.040 0.218 0.627", "N -2.830 -1.858 -1.155", "O 1.583 -1.458 -2.450", "O 2.778 -1.323 -0.295", "O -1.541 2.339 -0.383", "H 0.351 0.896 -3.002", "H -0.693 -0.230 -2.436", "H 2.046 1.853 -1.691", "H 3.284 1.123 -0.844", "H -0.605 -0.376 0.099", "H 1.430 -1.954 2.312", "H -0.918 -2.234 1.930", "H 0.674 -3.446 0.607", "H 1.082 3.383 1.401", "H 0.265 2.531 3.830", "H 1.664 0.688 3.140", "H -0.683 0.657 2.655", "H 1.323 1.967 0.550", "H -2.962 -0.565 -0.004", "H -2.598 -0.067 1.441", "H -3.346 -2.700 -0.887", "H -1.853 -2.136 -1.272", "H 2.282 -2.121 -2.360", "H -3.172 -1.588 -2.080", "H 3.095 -0.921 0.525", "H -0.503 1.185 -1.610", "H -2.085 1.603 -0.015", "H -0.778 2.425 0.244"]}, "run_times": ["search by a learned potential (OrbMol-v2) plus a model of solvation (35 atoms): 787 s on 32 vCPUs (AMD EPYC).", "convergence of saddles, with the descents to their ends, by B3LYP-D4 in C-PCM water, in PySCF, 10 runs (35 atoms): 538 to 1,644 s each on 16 vCPUs (AMD EPYC, Intel Xeon).", "relaxation of the lowest candidates by B3LYP-D4 in C-PCM water, in PySCF, 6 runs (35 atoms): 77 to 1,110 s each on 16 vCPUs (AMD EPYC, Intel Xeon).", "vibrations by B3LYP-D4 in C-PCM water, in PySCF, 9 runs (35 atoms): 839 to 2,083 s each on 32 vCPUs (AMD EPYC, Intel Xeon).", "def2-TZVPD single points in PySCF, in four functionals in SMD water, and in ωB97M-V also in C-PCM and a vacuum, 13 runs (35 atoms): 805 to 1,873 s each on 8 vCPUs (AMD EPYC, Intel Xeon).", "search by a learned potential (OrbMol-v2) plus a model of solvation, 3 runs (15 to 19 atoms): 139 to 451 s each on 16 vCPUs (AMD EPYC).", "relaxation of the lowest candidates by B3LYP-D4 in C-PCM water, in PySCF (19 atoms): 219 s on 8 vCPUs (AMD EPYC).", "vibrations by B3LYP-D4 in C-PCM water, in PySCF, 2 runs (15 to 19 atoms): 123 to 234 s each on 16 vCPUs (AMD EPYC).", "relaxation of the lowest candidates by B3LYP-D4 in C-PCM water, in PySCF, 4 runs (3 to 16 atoms): 17 to 186 s each on 4 vCPUs (AMD EPYC).", "vibrations by B3LYP-D4 in C-PCM water, in PySCF, 3 runs (3 to 16 atoms): 7 to 267 s each on 4 vCPUs (AMD EPYC).", "search by a learned potential (OrbMol-v2) plus a model of solvation, 2 runs (3 to 7 atoms): 10 to 22 s each on 4 vCPUs (AMD EPYC).", "def2-TZVPD single points in PySCF, in four functionals in SMD water, and in ωB97M-V also in C-PCM and a vacuum, 5 runs (3 to 19 atoms): 18 to 300 s each on 4 vCPUs (AMD EPYC)."]}